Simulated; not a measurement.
{"material": "amorphous Si₅₀Ba₃₉La₁₁ oxide", "family": "silicate glasses and oxynitrides", "design": {"base": "Si", "second": "Ba", "second_percent": 39, "third": "La", "third_percent": 11, "fourth": null, "fourth_percent": 0, "nitrogen": 0}, "nominal_atomic_percent": {"Ba": 15.26, "La": 4.31, "O": 60.86, "Si": 19.57}, "method": "One cell of this glass, which learned potentials quenched from the melt and DFT then relaxed. One cell's values scatter about the glass's. Springs kept the hot anions from pairing. So fast a quench leaves more disorder than a real glass has, and the composition may really crystallise or unmix. VASP then calculated the cells in r²SCAN+rVV10 at one k-point, without spin. A cell counts as relaxed if no force is over 0.15 eV/Å. A learned potential proposes how the ions follow a strain or a field, and directions in which it slides are pinned. That can leave one cell's modulus a fifth too high. The moduli are Voigt's averages, an upper bound. Neighbours are counted within 1.32 times the cation's usual distance to its three nearest anions, and their means are over the cations. The mean bond length averages each kind of bond's median. The formation energy is from the elements' crystals and molecules, whose runs had their own cutoff and k-meshes, with no correction. The electrons' responses are plain r²SCAN's. The spectrum is of independent electrons on a finer mesh, with the empty bands raised by HSE06's shift. Tauc's line is fitted where α is 30,000 to 200,000 per cm, and no gap is given where it ends well below the cells' lowest transitions. The index is at 633 nm, from ε∞ in a finite field, with that spectrum's dispersion.", "check_against_measurements": {"summary": "Against measurements on dense films and bulk glasses of oxides and oxynitrides, this method's mean error, and its root-mean-square error in a change, were: density 1% low and 5% (45 cases); Young's modulus 18% low and 21% (29 cases); index 1% high and 3% (34 cases); dielectric constant κ 3% low and 37% (76 cases); Tauc gap 13% low and 23% (31 cases, and 1 with no value). Over amorphous materials of all sorts, they were 1% high and 2% for 50 bond lengths, and 1% high and 13% for 53 coordination numbers. No formation energy or thermal conductivity was compared.", "properties": {"density": {"bar": "met", "least_change_taken_as_resolved": "12%"}, "Young's modulus": {"bar": "missed, with an error in a change of 21% (23% among films), against a bar of 11% and 64% for predicting no change", "least_change_taken_as_resolved": "26%"}, "refractive index": {"bar": "missed, with an error in a change of 4.1% among films, against a bar of 3.5% and 19% for predicting no change", "least_change_taken_as_resolved": "7%"}, "dielectric constant κ": {"bar": "missed, with an error in a change of 37% (45% among films), against a bar of 15% and 90% for predicting no change", "least_change_taken_as_resolved": "45%"}, "Tauc gap": {"bar": "missed, with an error in a change of 23%, against a bar of 9% and 39% for predicting no change", "least_change_taken_as_resolved": "26%"}, "mean bond length": {"bar": "missed, with an error in a change of 2.7% among films, against a bar of 2% and 22% for predicting no change", "least_change_taken_as_resolved": "4%"}, "mean coordination number": {"bar": "missed, with an error in a change of 13% (15% among films), against a bar of 10% and 69% for predicting no change", "least_change_taken_as_resolved": "17%"}}}, "atoms_in_the_cell": {"Ba": 15, "La": 4, "O": 59, "Si": 19}, "density_g_per_cm3": 4.31, "youngs_modulus_gpa": 57.766, "mean_coordination": 5.737, "mean_bond_length_angstrom": 2.353, "formation_energy_ev_per_atom": -3.25, "static_dielectric_constant": 10.313, "refractive_index": 1.704, "tauc_gap_ev": 6.205, "bulk_modulus_gpa": 45.903, "shear_modulus_gpa": 22.386, "electronic_dielectric_constant": 2.852, "hse06_gap_between_levels_at_gamma_ev": 5.534, "failures": [], "structure_from_the_learned_potential": {"cubic_cell_side_angstrom": 11.721, "positions_angstrom": {"Ba": [[0.704, 9.582, 2.79], [8.667, 2.606, 1.047], [8.906, 0.284, 4.307], [9.793, 5.212, 9.945], [5.521, 5.553, 0.466], [4.102, 2.506, 2.487], [5.949, 10.123, 6.926], [11.548, 0.601, 6.507], [0.547, 0.304, 10.895], [3.171, 2.436, 7.724], [2.933, 8.609, 10.323], [8.602, 8.058, 2.486], [6.226, 3.101, 5.652], [9.795, 9.229, 8.867], [10.556, 4.612, 4.19]], "La": [[4.542, 7.75, 3.712], [1.735, 7.764, 6.417], [8.231, 6.388, 6.502], [5.064, 0.776, 10.487]], "O": [[4.011, 5.318, 8.024], [1.325, 11.548, 4.563], [2.495, 4.077, 9.682], [2.08, 3.901, 0.526], [8.027, 1.509, 9.272], [6.064, 0.08, 2.448], [0.129, 5.767, 0.032], [6.876, 0.713, 0.135], [3.326, 11.533, 6.364], [4.18, 11.284, 8.705], [7.027, 9.79, 0.942], [0.732, 0.809, 1.638], [5.688, 2.478, 8.784], [8.653, 8.878, 6.388], [7.982, 6.935, 8.983], [9.881, 7.174, 4.881], [7.985, 4.798, 4.707], [2.008, 7.299, 3.928], [6.376, 3.735, 2.871], [10.239, 2.628, 8.39], [8.667, 11.608, 1.889], [4.863, 8.21, 1.357], [5.499, 7.566, 8.361], [6.251, 7.929, 10.921], [6.53, 6.455, 3.186], [10.148, 9.749, 4.265], [5.859, 9.725, 4.169], [7.481, 3.836, 10.484], [3.544, 2.939, 5.059], [2.695, 1.689, 10.658], [3.637, 5.48, 2.898], [4.801, 10.239, 11.324], [1.459, 2.721, 3.395], [2.418, 9.46, 7.859], [1.738, 4.898, 4.812], [7.877, 3.694, 7.846], [0.983, 5.423, 2.421], [10.892, 7.688, 1.732], [10.273, 7.562, 10.801], [1.094, 2.732, 6.116], [3.667, 6.225, 10.54], [10.213, 1.888, 10.855], [8.556, 5.116, 2.138], [4.478, 3.226, 11.572], [2.901, 9.456, 4.769], [1.82, 6.581, 8.605], [10.602, 1.95, 3.352], [9.983, 4.823, 6.951], [1.619, 0.259, 8.327], [6.068, 5.659, 6.499], [11.478, 3.391, 1.446], [6.299, 0.44, 5.065], [4.098, 7.343, 6.191], [0.87, 8.578, 11.716], [7.202, 9.483, 9.026], [9.235, 2.349, 5.951], [10.271, 0.027, 8.957], [3.953, 11.679, 3.839], [11.309, 8.83, 6.515]], "Si": [[6.792, 7.972, 9.348], [7.181, 2.945, 9.181], [11.406, 7.487, 0.226], [10.034, 8.691, 5.492], [2.936, 5.624, 9.257], [7.207, 11.395, 1.308], [0.215, 2.052, 2.475], [7.336, 5.023, 3.215], [0.733, 4.643, 1.04], [9.382, 3.341, 7.18], [2.817, 11.015, 7.865], [5.68, 9.089, 0.291], [2.961, 3.234, 11.039], [5.562, 11.288, 3.919], [2.177, 5.773, 3.47], [1.97, 3.246, 4.893], [9.662, 1.436, 9.424], [4.915, 6.451, 7.254], [2.8, 11.055, 4.865]]}}, "structure_relaxed_by_dft": {"cubic_cell_side_angstrom": 11.64, "positions_angstrom": {"Ba": [[0.735, 9.807, 2.844], [8.502, 2.544, 1.03], [8.83, 0.367, 4.15], [9.56, 5.106, 10.017], [5.306, 5.531, 0.58], [4.058, 2.539, 2.482], [6.194, 10.245, 7.039], [11.396, 0.471, 6.457], [0.519, 0.158, 10.766], [3.064, 2.357, 7.625], [2.877, 8.559, 10.148], [8.769, 7.948, 2.262], [6.109, 3.202, 5.615], [9.844, 9.028, 9.019], [10.485, 4.535, 4.199]], "La": [[4.537, 7.75, 3.766], [1.644, 7.625, 6.322], [8.221, 6.408, 6.475], [5.029, 0.702, 10.463]], "O": [[4.096, 5.301, 7.997], [1.476, 0.07, 4.597], [2.532, 3.988, 9.57], [2.161, 3.959, 0.488], [7.889, 1.381, 9.134], [6.398, 0.104, 2.622], [0.204, 5.841, 11.57], [6.87, 0.516, 0.169], [3.507, 11.375, 6.336], [4.127, 11.036, 8.751], [6.821, 9.561, 1.117], [0.734, 0.804, 1.58], [5.574, 2.378, 8.647], [8.591, 8.88, 6.425], [7.874, 6.846, 8.984], [9.854, 7.247, 4.831], [7.938, 4.835, 4.665], [2.057, 7.262, 3.89], [6.385, 3.739, 2.808], [10.113, 2.548, 8.372], [8.811, 11.128, 1.75], [4.579, 8.085, 1.388], [5.462, 7.633, 8.309], [6.061, 7.839, 10.907], [6.545, 6.468, 3.036], [10.204, 9.889, 4.422], [5.854, 9.714, 4.326], [7.371, 3.68, 10.393], [3.427, 2.891, 5.015], [2.63, 1.618, 10.598], [3.628, 5.368, 2.89], [4.639, 10.171, 11.386], [1.353, 2.768, 3.305], [2.352, 9.331, 7.718], [1.675, 4.881, 4.769], [7.783, 3.613, 7.754], [0.974, 5.416, 2.357], [11.233, 7.848, 1.706], [9.776, 7.378, 11.171], [0.933, 2.72, 6.036], [3.552, 6.195, 10.471], [10.038, 1.719, 10.815], [8.616, 5.076, 2.113], [4.486, 3.095, 11.479], [2.871, 9.494, 4.553], [1.789, 6.426, 8.433], [10.418, 2.022, 3.093], [9.911, 4.811, 6.986], [1.638, 0.211, 8.174], [6.047, 5.794, 6.38], [11.437, 3.408, 1.227], [6.342, 0.55, 5.179], [3.987, 7.33, 6.173], [0.464, 8.63, 10.951], [7.245, 9.424, 9.187], [9.256, 2.375, 5.856], [10.153, 11.569, 8.851], [4.083, 0.076, 3.801], [11.214, 8.773, 6.62]], "Si": [[6.726, 7.925, 9.38], [7.066, 2.837, 9.058], [11.274, 7.499, 0.146], [9.982, 8.73, 5.538], [2.924, 5.547, 9.156], [7.278, 11.13, 1.331], [0.176, 2.106, 2.305], [7.344, 5.038, 3.146], [0.776, 4.69, 0.94], [9.33, 3.308, 7.142], [2.841, 10.852, 7.777], [5.476, 8.964, 0.388], [2.964, 3.157, 10.941], [5.666, 11.283, 4.019], [2.162, 5.734, 3.424], [1.852, 3.212, 4.838], [9.523, 1.319, 9.357], [4.889, 6.506, 7.214], [2.915, 11.076, 4.816]]}}, "run_times": ["melt and quench on the learned potential PET-MAD-S 1.6 (with VASP's single points, to correct its pressure), 6 runs (97 to 102 atoms): 2,883 to 3,475 s each on 4 vCPUs (Intel Xeon).", "r²SCAN+rVV10 relaxation in VASP, 6 runs (97 to 102 atoms): 587 to 2,391 s each on 16 vCPUs (AMD EPYC, Intel Xeon).", "r²SCAN response to a field in VASP, 4 runs (97 to 100 atoms): 1,187 to 1,472 s each on 16 vCPUs (AMD EPYC, Intel Xeon).", "r²SCAN+rVV10 force constants in VASP, 4 runs (97 to 100 atoms): 549 to 1,404 s each on 16 vCPUs (AMD EPYC, Intel Xeon).", "r²SCAN+rVV10 elastic constants in VASP, 5 runs (97 to 102 atoms): 1,014 to 1,739 s each on 16 vCPUs (AMD EPYC, Intel Xeon).", "HSE06 levels in VASP, 4 runs (97 to 100 atoms): 172 to 340 s each on 16 vCPUs (AMD EPYC, Intel Xeon).", "r²SCAN optical spectrum in VASP, 4 runs (97 to 100 atoms): 621 to 1,040 s each on 16 vCPUs (AMD EPYC).", "r²SCAN+rVV10 elastic constants in VASP, with no result: 1,063 s on 16 vCPUs (AMD EPYC)."]}